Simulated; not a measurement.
{"formula": "AgBO2", "space_group": "I-42d", "property": "relaxed structure and formation energy", "method": {"name": "r²SCAN", "program": "dft", "known_error": "On oxides and halides in our tests, it missed measured formation enthalpies by 0.07 eV per atom and volumes by 1% on average. Its competing phases and elements may have used any of our builds. Put on one zero, their energies agreed within 0.13 meV per atom in nine of ten, but about one magnetic run in fifty ended in another state."}, "notes": ["The hull is built from a list of measured and predicted phases of these elements, in the same method. Most of those were relaxed by a learned potential and then loosely by DFT, which in a few left the potential's cell as it was.", "In our tests the cohesive energies of 22 transition metals missed by 0.4 eV per atom on average, and a compound carries its elements' errors in proportion.", "The formation energy is relative to fcc Ag, α-rhombohedral B and O₂ molecules.", "r²SCAN puts Cu's and Ag's filled d levels too high, so such a compound's gap is typically 0.8 to 1.5 eV too narrow, and can close."], "caution": "Some of these results are doubtful; see the notes after them.", "values": {"formation_energy_eV_per_atom": -1.552, "energy_above_hull_meV_per_atom": 133, "cohesive_energy_eV_per_atom": 5.24, "band_gap_eV": 1.73, "gap_is_direct": false, "least_direct_gap_eV": 2.11, "density_g_per_cm3": 6.79, "volume_Å3_per_atom": 9.22, "magnetic_order": "none", "dimensions_of_bonding": 3, "is_polar": false, "nearest_neighbours_Å": {"B–O": 1.5, "Ag–O": 2.4}, "neighbours": {"Ag": "8 O (4 at 2.40 and 4 at 2.82 Å) and 4 Ag at 2.88 Å [4 more O at 3.11 Å]", "B": "4 O at 1.50 Å", "O": "2 B at 1.50 Å (148° apart) and 4 Ag (2 at 2.40 and 2 at 2.82 Å)"}, "shortest_distances_of_other_pairs_Å": {"Ag–B": 2.88}, "lowest_mixture_of_other_formulas": [{"formula": "Ag3B5O9", "space_group": "P2_12_12_1", "share_of_atoms": 0.708, "formation_energy_eV_per_atom": -1.956, "structure_is_from": "the Materials Project"}, {"formula": "Ag3BO3", "space_group": "R-3c", "share_of_atoms": 0.292, "formation_energy_eV_per_atom": -1.028, "structure_is_from": "the Materials Project"}], "energy_above_that_mixture_meV_per_atom": 133}, "structure": {"cell": {"a": 4.671, "c": 6.761}, "sites": [["Ag", "4a", 0, 0, 0], ["B", "4b", 0, 0, 0.5], ["O", "8d", 0.4108, 0.25, 0.125]], "relaxed_in": "r²SCAN", "before_relaxation": {"source": "a guess, made by putting other elements into a known structure and scaling its cell", "space_group": "I-42d", "cell": {"a": 4.623, "c": 8.379}, "sites": [["Ag", "4a", 0, 0, 0], ["B", "4b", 0, 0, 0.5], ["O", "8d", 0.3029, 0.25, 0.125]]}}, "notes_on_the_results": {"notes": ["DFT reaches this structure both by itself and after a learned potential has taken the relaxation's first steps. No distortion of lower symmetry was looked for, except any that an order of spins or orbitals brings, so the crystal may be unstable against one.", "The crystal's relaxation moved far from the starting structure.", "Through its 8 O, Ag shares faces with 4 Ag, edges with 6 B, and corners with 12 Ag and 4 B. Through its 4 O, B shares edges with 6 Ag, and corners with 4 Ag and 4 B (B–O–B 148°).", "Another structure of this formula, one from the Materials Project in space group Pbcn, lies 133 meV per atom below the crystal. That structure has a formation energy of −1.685 eV per atom and 11.3 Å³ per atom, and is listed with 128 atoms in its primitive cell. On its own mesh of k-points, that structure's gap is 1.6 eV in r²SCAN.", "No moments survive from a start with parallel spins.", "The band gap is indirect, from a point near k = (0.38, 0.38, 0) to Γ. The least direct gap lies at Γ. Here k is in the reciprocal axes of the conventional cell."]}, "run_times": {"relaxation_and_ground_state": ["The learned potential PET-MAD, first guess at the structure, which DFT may not use (8 atoms): 14 s on 4 vCPUs (AMD EPYC).", "r²SCAN single point, 3 runs (8 atoms): from 7 s to 9 s (both of those: 5×5×5 k-mesh, spin-polarised) on 4 vCPUs (AMD EPYC), summing to 24 s.", "r²SCAN relaxation, 3 runs (8 atoms): from 7 s (75 k-points, 2 steps) to 13 s (200 k-points, 8 steps) on 4 vCPUs (AMD EPYC), summing to 29 s.", "r²SCAN single point with band energies, 3 runs (8 atoms, 5×5×5 k-mesh): from 6 s (bands at 10 k-points) to 11 s (bands at 95 k-points) on 4 vCPUs (AMD EPYC), summing to 24 s.", "Together these used 6.1 vCPU-minutes."]}}